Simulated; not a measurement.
{"formula": "PbGaTeO6", "space_group": "P-31c", "property": "band gap", "method": {"name": "HSE06, without phonons or spin–orbit coupling, but for the values that name the coupling", "program": "dft", "known_error": "In our tests HSE06 closed several narrow gaps, of up to 0.3 eV, and an optical one of 0.75 eV. A zero can also be false where the real crystal has a lower symmetry."}, "notes": ["The calculation keeps the crystal's symmetry, so it could miss a gap that needs orbitals or charges to order, or atoms to pair."], "caution": "The crystal's structure or ground state is in some doubt; see the notes after the results.", "structure": {"cell": {"a": 5.179, "c": 9.881}, "sites": [["Pb", "2b", 0, 0, 0], ["Ga", "2c", "1/3", "2/3", 0.25], ["Te", "2d", "2/3", "1/3", 0.25], ["O", "12i", 0.0068, 0.3731, 0.6423]], "relaxed_in": "r²SCAN", "starting_structure": "a calculated one from the Alexandria database"}, "values": {"band_gap_eV": 0.0, "band_gap_with_spin_orbit_eV": 0.0}, "ground_state": {"method": "r²SCAN", "program": "dft", "energy_above_hull_meV_per_atom": 33, "band_gap_eV": 0.0, "band_gap_with_spin_orbit_eV": 0.0, "magnetic_order": "none"}, "notes_on_the_results": {"notes": ["When HSE06 is made self-consistent with spin–orbit coupling, any gap is still under 0.05 eV.", "The remaining notes are on the crystal's structure and ground state.", "By the formula's charges, its Te has a partly filled s shell, so in the real crystal those ions may split into two valences and open a gap. In our tests BaBiO₃, SrBiO₃ and BiO₂ were metals with one Bi site, but had gaps in lower forms with two."]}, "run_times": {"this_property": ["HSE06 single point with band energies (18 atoms, 75 k-points, bands at 10 k-points): 50 s on 16 vCPUs (Intel Xeon).", "HSE06+SOC single point with band energies (18 atoms, 75 k-points, bands at 2 k-points): 4.5 min on 32 vCPUs (Intel Xeon).", "Together these used 2.6 vCPU-hours."]}}